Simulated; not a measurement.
{"formula": "Cr2MnGeN", "space_group": "I4/mcm", "property": "plasma frequency and Fermi velocity", "method": {"name": "r²SCAN", "program": "The DFT code and BoltzTraP2 26.3.1", "known_error": "In our tests on 28 metals, its plasma frequencies missed the measured ones by 13% in the median and were mostly too high, most of all in the magnets Fe and FeSn, at 1.7 and 2.6 times the measured."}, "notes": ["BoltzTraP2 interpolated the bands from 2691 irreducible k-points. The sums over the Fermi surface are at 300 K, without spin–orbit coupling. The plasma frequency is Drude's, unscreened. All electrons are taken to have one mean free path λ, which isn't calculated. Correlations that make electrons heavier are left out.", "These are the figures of the magnetic order that is given, and can change much with that order.", "The remaining notes are on the crystal's structure and ground state.", "r²SCAN can give a metal moments that are too large, or that the real one lacks, and can choose the wrong order.", "r²SCAN puts the magnetic metals Cr, Fe and Co too low in energy beside many of their compounds, so this crystal's energy above the hull may be too high."], "values": {"plasma_frequency_eV": 3.92, "rms_fermi_velocity_1e5_m_per_s": 3.64, "resistivity_times_mean_free_path_1e-16_ohm_m2": 12.6, "lowest_plasma_frequency_eV": 3.43, "highest_plasma_frequency_eV": 4.74, "resistivity_times_mean_free_path_along_best_axis_1e-16_ohm_m2": 9.25, "resistivity_times_mean_free_path_along_worst_axis_1e-16_ohm_m2": 15.4, "spin_polarisation_of_current_percent": 8}, "structure": {"cell": {"a": 5.381, "c": 8.27}, "sites": [["Cr", "8h", 0.1833, 0.6833, 0], ["Mn", "4a", 0, 0, 0.25], ["Ge", "4b", 0, 0.5, 0.25], ["N", "4c", 0, 0, 0]], "relaxed_in": "r²SCAN", "starting_structure": "a calculated one, made by putting other elements into a structure from the Materials Project or the Crystallography Open Database and relaxing it with the learned potential PET-OMat"}, "ground_state": {"method": "r²SCAN", "program": "dft", "energy_above_hull_meV_per_atom": 88, "magnetic_order": "ferrimagnetic"}, "notes_on_the_results": {"notes": ["The plasma frequency is 3.43 eV in the ab plane and 4.74 along c, with a root mean square of 3.92.", "The resistivity times λ is 15.4 × 10⁻¹⁶ Ω m² in the ab plane and 9.25 along c, with a harmonic mean of 12.6.", "The mean plasma frequency is 2.88 eV for the majority spin and 2.65 eV for the minority spin, which add in squares. In these sums the two spins have 0.29 and 0.24 states per eV and atom, with root-mean-square velocities of 3.64 and 3.64 × 10⁵ m/s. With one relaxation time, the current's spin polarisation is 8%, in favour of the majority spin."]}, "run_times": {"this_property": ["r²SCAN single point with band energies, 13 runs (10 atoms, 9×9×9 k-mesh, spin-polarised): from 12 s (bands at 66 k-points) to 30 s (bands at 531 k-points) on 16 vCPUs (AMD EPYC), summing to 4.7 min.", "BoltzTraP2, band interpolation and Boltzmann transport, 5 runs (10 atoms, 11 bands): from 6 s (66 irreducible k-points) to 62 s (2,691 irreducible k-points) on 4 vCPUs (AMD EPYC), summing to 99 s.", "Together these used 81 vCPU-minutes."]}}